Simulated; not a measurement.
{"film": "amorphous In–Ga–Zn oxide (In:Ga:Zn = 3:2:1)", "defect": "a proton", "series": "Protons in whole cells of amorphous In–Ga–Zn oxides, from film to film", "method": "Plane-wave PAW DFT in our DFT code, at the one k-point (¼, ¼, ¼) and at the film's own fixed lattice. r²SCAN found the structures, with the middle of a smooth cutoff at 330 eV in the searches and then at 540 eV. HSE06, DD-PBE0 and HISS are single points at those structures, at 510 eV. DD-PBE0 has 1/ε∞ = 0.267 of exact exchange, by the film's calculated ε∞, and HISS is a double range-separated hybrid. An even number of electrons was relaxed without spin, and then tested for a lower magnetic state in r²SCAN, but not in the hybrids. \"HSE06, relaxed\" has each structure converged again in HSE06. The search alone was at the k-point (½, ½, ½). A site is named by the metals about its O in the perfect film. The proton was relaxed from three starts on every O, and from more on the lower ones, with no anneal of the film. The hydride was relaxed in holes throughout the cell, and again about the lowest. A minimum or a hop wasn't kept if its atoms that move over 0.5 Å are 20 or more, and form a chain across the cell, and so join their own images. A glass can relax for good when it's disturbed. So at low or limiting minima the defect was undone and the film relaxed, and any gain of over 0.05 eV was added back there, and at each minimum that is nearer to that film than to the first. That test can miss a gain, so a low site may still owe some of its depth to one. It can also find a gain that a form hadn't taken, which puts that form too high. At −1, H was also searched throughout the cell as a hydroxyl beside two electrons that metals trap, mostly by drawing two metals together as the O between them made way. That search was at (¼, ¼, ¼), and passed over any form whose undoing left the glass itself lower. Each such form has its own correction for images. It had no hops, so how fast it arises is unknown. Hops between those minima were then tried in rounds, the likeliest to carry the flow first, by nudged elastic bands or from guessed saddles, and each saddle was converged and relaxed down both sides. It gets the lesser of their gains, and lies no lower than either. A converged elastic band also joins its own ends, at its top, and a low one that failed to was run longer, with twice the images. A band can step over a narrow saddle or a gain, or pass through a minimum or a hop that spans the cell, and so may join its ends too low. The search paired only minima whose O lie within 3.5 Å in the perfect film, and tried at most two hops between two O. But the film can shift two O together, so a last stage also allowed pairs whose O lie further apart, and any hop that was guessed to be low. It tried those that were likely to lower the way across, in up to six rounds. The long-range barrier is the top of the lowest way that was found from a site to its own periodic image, over the cell's lowest site, without the zero-point energy. The diffusivity D is that of one defect in equilibrium on the whole periodic network, as the mean of three axes. The search aims at the lowest way in any direction, so D is often that of one channel, which repeats from cell to cell. Rates are from harmonic transition-state theory with quantum modes and no thermal expansion, times Skodje and Truhlar's tunnelling factor for a parabolic barrier. A prefactor is one saddle's rate divided by exp(−barrier/kT), so it includes the zero-point energy, which the barrier leaves out. Every method's rate has r²SCAN's prefactor, in which any other mode within 15 cm⁻¹ of zero counts as 15. The modes are the whole cell's, at the search's settings. A site's share of the time includes its vibrations' free energy, and a rate from the lowest site counts only for that site's share. Only the sites and saddles that matter most were converged at 540 eV, and have their own hybrids and modes. The rest keep the search's energies, moved as those moved on average, though a hybrid can reorder them by a few tenths of an eV. A linear fit of ours, of the hybrids' energies to interatomic distances, then picked any further minima of charge +1 that a hybrid might put under the lowest, and up to three of those were converged too. One was passed over if it lay in another relaxed film, or if its own or a neighbour's undoing showed a gain in r²SCAN, or by that fit one of over half its depth in a hybrid. No value is the fit's. It also picked saddles to converge, where their assumed heights made a hybrid's way across seem too low or too high. A step's free energy is never taken as lower than that of either end. Where unconverged minima more than halved D in that way, the weightiest were converged too. A missed hop would make D too low, and a missed deeper site too high. A real film also has rarer and deeper sites than one cell, and other defects that trap, so fewer defects should move more slowly there. A formation energy has the Fermi level at the same method's conduction edge, with the atoms at rest, counts O from ½O₂ and H from ½H₂, and has Kumagai and Oba's correction for a charge's images, as the mean over the cell's converged structures at that charge. The level is the Fermi level at which the lowest forms that were found at the two charges tie, wherever they lie in the cell. It's counted from that edge, so one in the gap is negative. D at the edge is for the Fermi level at the conduction edge, if the proton freely becomes the cell's lowest hydride or, where that was searched, its lowest hydroxyl beside two trapped electrons, which are assumed not to move. It counts H's own three modes in each. A hydride can in fact hop, which may raise it by several decades where the (+1/−1) level is in the gap, while a lower form at −1 would lower it. In, Ga and Zn count as bonded to O within 2.65, 2.35 and 2.5 Å, and to H within 2.45, 2.2 and 2.25. A bond to O is broken or made if it passes that by 0.15 Å on both sides.", "film's_making": "The film is modelled by 8 cubic, periodic and stoichiometric cells of 174 atoms, with no surface and no hydrogen of their own. A learned potential cooled each from a melt, at 10 K/ps from 1,900 to 700 K, at no pressure. r²SCAN relaxed the cells to zero pressure, though a cube keeps a shear stress of about 1 GPa, and aged them: it put a vacancy (neutral, and +2) or a proton at each O, or a hydride beside each metal atom, relaxed, undid that and relaxed again, and kept any form that was over 0.04 eV lower with no O–O or metal–metal bond. A wider search can still find lower ones. A sputtered or ALD film isn't made so, and its structure may differ.", "known_errors": "In six cells of different compositions, r²SCAN's search went on with more starts at every O and about 70% more hops, but within its limits on which minima it pairs. That moved the barrier by at most 0.04 eV (3%), and D at 300 °C by at most 0.4 of a decade. An anneal by a learned potential, of 32 ps at up to 900 K, then led to a deeper site in two, by 0.12 and 0.18 eV (9 and 15% of the barrier, and about a decade in D), or in all six, by up to 0.5, if changes that span the cell count. In 14 cells the lowest site and the two weightiest saddles were converged again in a cell eight times as large, in r²SCAN at the lower cutoff and with no new search. The heights of 27 saddles moved by 0.12 eV (root mean square; 9% of the mean barrier), and by up to 0.3, while 1 didn't converge. None of those cells was of lowered density. Some of a site's depth in a hybrid may be a gain of the film's that r²SCAN lacks. The remaining tests were of single hops in such films. At the full cutoff and with opposite finite differences, 12 hops' r²SCAN prefactors moved by 0.08 of a decade (root mean square; 20%), but the harmonic approximation itself wasn't tested. At the same structures, 31 r²SCAN barriers differed in VASP by 0.05 eV (root mean square; 6%). Against the RPA at the same structures, 36 barriers of defects with H were on average 12% lower in r²SCAN, and 7 to 8% in HSE06 and DD-PBE0, while HISS's scattered by 12%. For 24 of bare vacancies, the root mean square difference was 5% in HSE06 and DD-PBE0, 10% in r²SCAN and 14% in HISS.", "lab_check": "For H⁺ in crystalline In₂O₃, HSE06's diffusivity at 450 °C was 6 times the measured one, within our bar of 30 times, but its activation energy was 44% (0.21 eV) too high, which misses our bar of 25%. In amorphous InGaZnO₄, HSE06's diffusivity (a geometric mean of eight cells) was off from four measured ones by a factor of 12 (from the logarithms' root mean square), within the bar of 30, being about 12 times too low at 100 °C and 19 times too high at 400. Its activation energy was 54% (0.44 eV) over the slope through those four, which misses the bar of 25%, and the other methods' were 46 to 68% over. The search was widened after the first comparison, in which HSE06 had a factor of 14 and 61%. The four are from one study, by way of a later paper's figure, of films rich in H whose ratio we took to be 1:1:1, and don't lie on one line: deuterium's slope up to 200 °C is 0.89 eV, and H's from 300 °C is 1.29. In crystalline ZnO, where we set no bar as measured slopes disagree, HSE06's diffusivity at 300 °C was about 85 times two measured ones, which traps may lower. Models of films' anneals and transistors' drift that were built on like calculations have missed their tests against measurements.", "cell": {"name": "cell 8", "atoms": "In36 Ga24 Zn12 O102", "side_Å": 13.08, "film's_density_g/cm³": 6.15, "defects_per_cm³": "4e+20"}, "search": "456 relaxations and 360 tried hops gave 297 minima and 288 saddles that were kept. Of those, 6 sites and 7 tops were converged at 540 eV and kept, which in r²SCAN at 300 °C have 89% of the defect's time and 53% of the resistance. The main ones are given.", "lowest_sites": [{"site": "O 160 (In3)", "hydrogen": [{"nearest_O_Å": 1.001, "next_O_Å": 1.64, "between_those_O_Å": 2.62, "nearest_O's_metals": "In at 2.19 Å (6 O), In at 2.24 Å (6 O), In at 2.41 Å (6 O)", "Bader_charge_e": 0.61}], "film's_change": {"furthest_move": "In by 0.29 Å"}, "over_the_lowest_eV": {"r²SCAN": 0.0, "HSE06": 0.0, "DD-PBE0": 0.0, "HISS": 0.0, "HSE06, relaxed": 0.0}, "share_of_the_defect's_time_in_r²SCAN": {"100 °C": "76%", "400 °C": "25%"}}, {"site": "O 77 (In3Zn)", "hydrogen": [{"nearest_O_Å": 0.978, "next_O_Å": 2.19, "between_those_O_Å": 3.11, "nearest_O's_metals": "In at 2.24 Å (6 O), In at 2.28 Å (5 O), In at 2.49 Å (6 O)", "Bader_charge_e": 0.6}], "film's_change": {"furthest_move": "Zn by 2.18 Å", "move_over_0.5_Å": "1 Zn and 1 O", "bonds_broken": "2 Zn–O", "bonds_made": "4 Zn–O"}, "over_the_lowest_eV": {"r²SCAN": 0.13, "HSE06": 0.15, "DD-PBE0": 0.15, "HISS": 0.17, "HSE06, relaxed": 0.15}, "share_of_the_defect's_time_in_r²SCAN": {"100 °C": "16%", "400 °C": "31%"}}], "lowest_way_across_in_r²SCAN": {"steps": 13, "sites": "O 163 (InGa2), O 153 (In4), O 112 (In4), O 114 (In2Ga), O 104 (In3), O 173 (In2Ga), O 90 (In3), O 163 (InGa2)"}, "limiting_steps": [{"step": "the proton turns on its O", "top": "a saddle", "sites": ["In4"], "H_moves_Å": 2.54, "film's_change": {"furthest_move": "O by 0.60 Å", "move_over_0.5_Å": "1 O"}, "hydrogen": [{"nearest_O_Å": 0.96, "next_O_Å": 1.86, "between_those_O_Å": 2.73, "nearest_O's_metals": "In at 2.11 Å (6 O), In at 2.16 Å (5 O)", "Bader_charge_e": 0.56}], "atoms_within_3.5_Å_of_the_moving_H_xyz": "H 0.00 0.00 0.00; O 0.85 -0.16 -0.42; O -1.20 -0.34 1.39; In -2.17 0.34 -0.45; In 0.17 -2.05 1.52; In 2.45 0.77 0.71; O -1.41 2.27 0.14; In -0.69 1.56 2.15; O -1.88 -1.49 -1.34; In 1.57 0.10 -2.38; O 1.81 -0.75 2.10; O 1.22 2.22 1.81; O 0.60 -3.26 -0.21; O 3.30 0.33 -1.11", "imaginary_wavenumber_cm⁻¹": 136, "over_the_lowest_site_eV": {"r²SCAN": 1.04, "HSE06": 1.01, "DD-PBE0": 1.01, "HISS": 0.99, "HSE06, relaxed": 1.02}, "prefactor_from_r²SCAN's_lowest_site_THz": {"100 °C": 7.9, "200 °C": 8.0, "300 °C": 8.2, "400 °C": 8.5}, "share_of_the_network's_resistance_in_r²SCAN": {"100 °C": "20%", "400 °C": "22%"}}, {"step": "the proton moves to another O", "top": "a saddle", "sites": ["In3", "InGa2"], "H_moves_Å": 0.66, "film's_change": {"furthest_move": "O by 0.66 Å", "move_over_0.5_Å": "1 O", "bonds_broken": "1 In–O"}, "hydrogen": [{"nearest_O_Å": 1.116, "next_O_Å": 1.38, "between_those_O_Å": 2.48, "nearest_O's_metals": "Ga at 1.85 Å (4 O), Ga at 1.88 Å (4 O)", "Bader_charge_e": 0.61}], "atoms_within_3.5_Å_of_the_moving_H_xyz": "H 0.00 0.00 0.00; O 0.40 -1.04 0.08; O -0.25 1.34 -0.17; Ga 2.02 -0.26 0.64; Ga -0.17 -1.89 -1.46; In -1.79 0.78 -1.72; O 1.37 0.66 2.16; O 2.50 0.54 -0.90; In -0.15 2.24 1.73; O -1.85 -1.32 -1.84; In 1.25 2.12 -1.61; O 0.03 0.79 -2.92; O -3.04 0.56 0.06", "imaginary_wavenumber_cm⁻¹": 198, "over_the_lowest_site_eV": {"r²SCAN": 1.09, "HSE06": 1.11, "DD-PBE0": 1.12, "HISS": 1.19, "HSE06, relaxed": 1.1}, "prefactor_from_r²SCAN's_lowest_site_THz": {"100 °C": 130.0, "200 °C": 79.0, "300 °C": 58.0, "400 °C": 46.0}, "share_of_the_network's_resistance_in_r²SCAN": {"100 °C": "20%", "400 °C": "7%"}, "sets_the_barrier_in": ["r²SCAN", "HSE06", "DD-PBE0", "HISS", "HSE06, relaxed"]}, {"step": "the proton turns on its O", "top": "a shallow minimum, from which the path falls with no saddle", "sites": ["InGa2"], "H_moves_Å": 2.28, "film's_change": {"furthest_move": "O by 0.56 Å", "move_over_0.5_Å": "2 O"}, "hydrogen": [{"nearest_O_Å": 1.046, "next_O_Å": 1.54, "between_those_O_Å": 2.56, "nearest_O's_metals": "Ga at 1.87 Å (4 O), Ga at 1.90 Å (4 O)", "Bader_charge_e": 0.61}], "atoms_within_3.5_Å_of_the_moving_H_xyz": "H 0.00 0.00 0.00; O 0.43 -0.95 0.05; O -0.23 1.50 -0.22; Ga 2.03 -0.11 0.60; Ga -0.16 -1.77 -1.52; In -1.77 0.93 -1.74; O 1.38 0.80 2.12; O 2.51 0.67 -0.95; O -1.84 -1.17 -1.86; In -0.15 2.39 1.68; In 1.25 2.26 -1.64; O 0.04 0.92 -2.95; O -3.03 0.71 0.03", "over_the_lowest_site_eV": {"r²SCAN": 1.08, "HSE06": 1.1, "DD-PBE0": 1.11, "HISS": 1.16, "HSE06, relaxed": 1.09}, "share_of_the_network's_resistance_in_r²SCAN": {"100 °C": "19%", "400 °C": "5%"}}], "long-range_barrier_eV": {"r²SCAN": 1.09, "HSE06": 1.11, "DD-PBE0": 1.12, "HISS": 1.19, "HSE06, relaxed": 1.1}, "its_range_across_methods": {"eV": 0.1, "percent_of_their_mean": 9}, "that_barrier_plus_the_lowest_site's_formation_energy_eV": {"r²SCAN": -0.04, "HSE06": 0.14, "DD-PBE0": 0.51, "HISS": 0.57, "HSE06, relaxed": 0.17}, "level_(+1/−1)_between_the_lowest_forms,_with_H⁻_alone_at_−1,_from_the_conduction_edge_eV": {"r²SCAN": 0.87, "HSE06": 0.71, "DD-PBE0": 0.33, "HISS": 0.3, "HSE06, relaxed": 0.66}, "that_level_with_the_lower_of_H⁻_and_a_hydroxyl_beside_two_trapped_electrons_eV": {"r²SCAN": 0.71, "HSE06": 0.5, "DD-PBE0": 0.13, "HISS": 0.13, "HSE06, relaxed": 0.46}, "methods_agree_on_that_one's_sign": true, "note_on_it": "In r²SCAN it rests on a shallow trap, whose electrons the band may take in a larger cell.", "diffusivity": {"100 °C": {"log10_of_D_in_cm²/s": {"r²SCAN": -15.8, "HSE06": -15.7, "DD-PBE0": -15.7, "HISS": -16.5, "HSE06, relaxed": -15.7}, "range_in_decades": 0.7, "log10_of_D_at_the_edge": "the same", "proton's_over_deuteron's_in_r²SCAN": 1.3}, "200 °C": {"log10_of_D_in_cm²/s": {"r²SCAN": -12.7, "HSE06": -12.7, "DD-PBE0": -12.8, "HISS": -13.4, "HSE06, relaxed": -12.8}, "range_in_decades": 0.7, "log10_of_D_at_the_edge": "the same", "proton's_over_deuteron's_in_r²SCAN": 1.4}, "300 °C": {"log10_of_D_in_cm²/s": {"r²SCAN": -10.8, "HSE06": -10.9, "DD-PBE0": -10.9, "HISS": -11.4, "HSE06, relaxed": -10.9}, "range_in_decades": 0.6, "log10_of_D_at_the_edge": "the same", "proton's_over_deuteron's_in_r²SCAN": 1.4}, "400 °C": {"log10_of_D_in_cm²/s": {"r²SCAN": -9.5, "HSE06": -9.6, "DD-PBE0": -9.6, "HISS": -10.1, "HSE06, relaxed": -9.6}, "range_in_decades": 0.6, "log10_of_D_at_the_edge": "the same", "proton's_over_deuteron's_in_r²SCAN": 1.4}}, "Arrhenius_fit_of_D": {"activation_energy_eV": {"r²SCAN": 1.05, "HSE06": 1.02, "DD-PBE0": 1.01, "HISS": 1.07, "HSE06, relaxed": 1.02}, "log10_of_D0_in_cm²/s": {"r²SCAN": -1.7, "HSE06": -1.9, "DD-PBE0": -2.0, "HISS": -2.1, "HSE06, relaxed": -1.9}}, "notes": ["The defect was undone at 38 minima of charge +1, and the film gained under 0.05 eV at each."], "run_times": ["rough r²SCAN relaxations of a search, in our DFT code, 44 runs (174 atoms): 41 to 149 s each on 4 vCPUs (AMD EPYC, Intel Xeon).", "rough r²SCAN searches for saddles, from guesses or nudged elastic bands, with their descents, in our DFT code, 219 runs (175 atoms): 97 to 5,075 s each on 4 vCPUs (AMD EPYC, Intel Xeon).", "r²SCAN relaxation and single point, in our DFT code, 7 runs (175 atoms): 208 to 602 s each on 8 vCPUs (AMD EPYC, Intel Xeon).", "single points in HSE06, DD-PBE0, HISS, with the search for lower states, in our DFT code, 13 runs (175 atoms): 42 to 59 s each on one H100.", "HSE06 relaxation and single point, in our DFT code, 6 runs (175 atoms): 24 to 29 s each on one H100.", "the whole cell's rough r²SCAN force constants, by finite differences, in our DFT code, 11 runs (175 atoms): 7,026 to 17,670 s each on 4 vCPUs (AMD EPYC, Intel Xeon).", "HSE06 relaxation and single point, in our DFT code (175 atoms): 591 s on 16 vCPUs (AMD EPYC).", "r²SCAN saddle search and single point, in our DFT code, 6 runs (175 atoms): 194 to 1,413 s each on 8 vCPUs (AMD EPYC, Intel Xeon).", "HSE06 saddle search and single point, in our DFT code, 5 runs (175 atoms): 32 to 40 s each on one H100.", "HSE06 saddle search and single point, in our DFT code (175 atoms): 936 s on 16 vCPUs (AMD EPYC).", "the whole cell's rough r²SCAN force constants, by finite differences, in our DFT code (175 atoms): 153 s on one H100.", "the molecule H₂ in each method, in our DFT code (2 atoms): 179 s on 8 vCPUs (AMD EPYC)."]}